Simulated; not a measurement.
{"formula": "Ca(OH)2", "space_group": "P-3m1", "property": "relaxed structure and ground state", "method": {"name": "LAK", "program": "VASP 6.6.1", "in_general": "The crystal is relaxed with density functional theory in VASP, a plane-wave PAW code, using LAK, a meta-GGA functional, with spin. DFT starts from a learned potential's guess (PET-MAD or PET-OMat) where that lies near the starting structure, and from the starting structure too where the guess goes far. A few collinear magnetic orders are tried wherever a moment survives, and the relaxation keeps the starting symmetry unless such an order lowers it. All this is at 0 K, for perfectly ordered crystals, without zero-point energy, spin–orbit coupling, a Hubbard U or long-range dispersion forces. VASP gives the energies, forces and stresses, and our own optimiser moves the atoms and the cell, with the stress corrected for the finite cutoff."}, "values": {"volume_Å3_per_atom": 10.8, "density_g_per_cm3": 2.28, "formation_energy_eV_per_atom": -2.056, "band_gap_eV": 4.8, "least_direct_gap_eV": 4.8, "magnetic_order": "none"}, "structure": {"cell": {"a": 3.597, "c": 4.82}, "sites": [["Ca", "1a", 0, 0, 0], ["O", "2d", "1/3", "2/3", 0.2375], ["H", "2d", "1/3", "2/3", 0.4371]], "relaxed_in": "LAK", "starting_structure": "a measured one from the Crystallography Open Database", "before_relaxation": {"space_group": "P-3m1", "cell": {"a": 3.589, "c": 4.911}, "sites": [["Ca", "1a", 0, 0, 0], ["O", "2d", "1/3", "2/3", 0.2341], ["H", "2d", "1/3", "2/3", 0.4285]]}}, "measured": ["Measured at an unlisted temperature: a = 3.589 Å and c = 4.911 Å (Acta Crystallographica B 49, 812, 1993; COD 1001769). The relaxed volume is 1.4% smaller. In the measured cell, the relaxed fractional coordinates put every atom within 0.05 Å of its measured place."], "notes_on_the_results": {"notes": ["Relaxed Ca(OH)₂: space group P-3m1, 5 atoms in the primitive cell, 10.80 Å³ per atom, 2.28 g/cm³", "Neighbours: Ca has 6 O at 2.37 Å [CaO₆ octahedron, angles 81 to 99°]. O has 1 H at 0.96 Å and 3 Ca at 2.37 Å. H has 1 O at 0.96 Å, and faces 3 O at 2.60 Å (O–H···O 127°). The shortest Ca–Ca distance is 3.60 Å.", "The strongest bonds, judged by their lengths, form layers, and the shortest contact between those is H–H at 2.16 Å. Between atoms other than H it is O–O at 3.27 Å.", "Formation energy: −2.056 eV per atom, from fcc Ca (space group Fm-3m), O₂ molecules and H₂ molecules.", "Magnetism: no moments survive from a start with parallel spins.", "Band gap (LAK): 4.80 eV, direct, at Γ."]}, "run_times": {"this_calculation": ["VASP, LAK single point (5 atoms, 100 k-points, spin-polarised, light settings): 46 s on 4 vCPUs (AMD EPYC).", "The learned potential PET-OMat, finite-difference Hessian to precondition DFT's relaxation, 2 runs (5 atoms): 9 to 12 s each on 4 vCPUs (Intel Xeon).", "VASP, LAK relaxation, 2 runs (5 atoms): 1.9 min (100 k-points, 4 steps) and 2.8 min (450 k-points, 3 steps) on 4 vCPUs (AMD EPYC).", "VASP, LAK single point with band energies (5 atoms, 240 k-points, bands at 120 k-points): 2.0 min on 4 vCPUs (AMD EPYC).", "Together these used 31 vCPU-minutes."]}}